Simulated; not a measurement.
{"series": "Pb on Y's site in different crystals", "what_changes": "the host, in order of its band gap", "about": "These values are gathered from the members' own records, and the series may have further members that aren't given here. A pair of members is compared in the methods that have both. The methods disagree on it if two put it in opposite orders, each by more than any stated margin, and it's otherwise too close to tell if one is within that margin. Signs are counted likewise. A percentage is null where the mean size is within the margin. Agreement between methods doesn't show that they're right.", "quantities": [{"quantity": "formation energy from the elements at 0 K, with the Fermi level in mid-gap, in eV", "methods_and_checks": ["The guest comes from its element at 0 K, and any atom that it replaces returns to its own, so no compound limits their chemical potentials. The Fermi level is in the middle of HSE06's gap, and each method has its own lowest charge there. The elements have r²SCAN's structures and magnetic orders in each method, but for weak moments and moves worth under 0.05 eV, and any change that r²SCAN found in a larger supercell is added in each. Unless it's noted otherwise, the r²SCAN and rev-vdW-DF2 values are VASP's, shifted by our DFT code's difference from it on single points in r²SCAN. The HSE06 value comes from the same code and supercells as its levels, with no dispersion forces. The rev-vdW-DF2 value comes from single points in VASP on r²SCAN's structures and spins, at each charge within 0.5 eV of the lowest in r²SCAN. HSE06's and rev-vdW-DF2's formation energies haven't been checked against measurements."], "members": [{"member": "YAl3N4 (Cm)", "note": "HSE06's value rests on elemental Y, and a hybrid is poorly suited to a metal with partly filled d bands.", "r²SCAN": 4.33, "HSE06": 4.47, "rev-vdW-DF2": 4.34}, {"member": "Y2O3 (Ia-3)", "note": "HSE06's value rests on elemental Y, and a hybrid is poorly suited to a metal with partly filled d bands.", "r²SCAN": 7.36, "HSE06": 7.53, "rev-vdW-DF2": 6.89}, {"member": "Y3Al5O12 (Ia-3d)", "note": "HSE06's value rests on elemental Y, and a hybrid is poorly suited to a metal with partly filled d bands.", "r²SCAN": 7.97, "HSE06": 8.1, "rev-vdW-DF2": 7.62}, {"member": "YOF (R-3m)", "note": "HSE06's value rests on elemental Y, and a hybrid is poorly suited to a metal with partly filled d bands.", "r²SCAN": 7.25, "HSE06": 7.4, "rev-vdW-DF2": 6.86}], "agreement": {"margin": 0.1, "all methods": {"on_each_member's_sign": {"agree": 4, "disagree": 0}, "on_each_pair's_order": {"agree": 5, "disagree": 0, "too_close_to_tell": 1}}, "HSE06 against r²SCAN": {"on_each_member's_sign": {"agree": 4, "disagree": 0}, "on_each_pair's_order": {"agree": 6, "disagree": 0}, "mean_difference": 0.147, "mean_absolute_difference_as_percent_of_the_mean_size": 2.2, "mean_absolute_difference_in_changes_between_members_as_percent_of_their_mean_size": 1.2}, "rev-vdW-DF2 against r²SCAN": {"on_each_member's_sign": {"agree": 4, "disagree": 0}, "on_each_pair's_order": {"agree": 5, "disagree": 0, "too_close_to_tell": 1}, "mean_difference": -0.3, "mean_absolute_difference_as_percent_of_the_mean_size": 4.5, "mean_absolute_difference_in_changes_between_members_as_percent_of_their_mean_size": 13.4}}}, {"quantity": "the donor level, at which it stops being positive, in eV below the conduction-band bottom", "methods_and_checks": ["Each member is one guest atom in a supercell at one k-point, corrected for the cell's size, and usually by a larger cell in r²SCAN, which in narrow gaps has four. With VASP its structures were searched for in PBEsol and relaxed in r²SCAN, with rVV10 where that is named. The hybrids HSE06 and DD-RSH-CAM, in our DFT code, start mainly from those and from each other's, and r²SCAN's levels are set against HSE06's band edges, so the three aren't independent. Spin–orbit coupling is left out. Where an element has several sites, members may be on different ones. A value that isn't settled is left out, and the members' own records have further doubts. On 104 measured levels r²SCAN was 14% of the gap off on average, which passed our mark. It missed on 3d metals on a site and in Ge. On 105 measured levels HSE06 was 13% of the gap off on average, which passed our mark. It missed on 3d metals on a site, on interstitials and in Ge. On 98 measured levels DD-RSH-CAM was 16% of the gap off on average, which passed our mark. It missed on 3d metals on a site, on interstitials, in Ge, on single acceptors, on interstitial hydrogen and on 3d metals. The tests of the method as it's run here weren't blind: the calculation, and our rules for which values count, were refined after results on those cases had been seen, though nothing was fitted to them. In earlier blind tests against measurement, all three passed our mark on hydrogen and missed it on single donors, and r²SCAN passed it on 3d metals and missed it on single acceptors. A level in the gap is never negative, so the tally of signs says nothing here."], "members": [{"member": "Y2O3 (Ia-3)", "note": "It is (+1/−1) in each method.", "r²SCAN": 3.07, "HSE06": 3.05, "DD-RSH-CAM": 3.38}, {"member": "Y3Al5O12 (Ia-3d)", "note": "It is (+1/−1) in DD-RSH-CAM. It isn't settled in r²SCAN.", "HSE06": 3.65, "DD-RSH-CAM": 4.26}, {"member": "YOF (R-3m)", "note": "It is (+1/−1) in HSE06 and DD-RSH-CAM. It isn't settled in r²SCAN.", "HSE06": 4.3, "DD-RSH-CAM": 4.95}], "agreement": {"margin": 0.05, "all methods": {"on_each_member's_sign": {"agree": 3, "disagree": 0}, "on_each_pair's_order": {"agree": 3, "disagree": 0}}, "DD-RSH-CAM against HSE06": {"on_each_member's_sign": {"agree": 3, "disagree": 0}, "on_each_pair's_order": {"agree": 3, "disagree": 0}, "mean_difference": 0.53, "mean_absolute_difference_as_percent_of_the_mean_size": 14.5, "mean_absolute_difference_in_changes_between_members_as_percent_of_their_mean_size": 25.6}}}, {"quantity": "the acceptor level, at which it turns negative, in eV above the valence-band top", "methods_and_checks": ["Each member is one guest atom in a supercell at one k-point, corrected for the cell's size, and usually by a larger cell in r²SCAN, which in narrow gaps has four. With VASP its structures were searched for in PBEsol and relaxed in r²SCAN, with rVV10 where that is named. The hybrids HSE06 and DD-RSH-CAM, in our DFT code, start mainly from those and from each other's, and r²SCAN's levels are set against HSE06's band edges, so the three aren't independent. Spin–orbit coupling is left out. Where an element has several sites, members may be on different ones. A value that isn't settled is left out, and the members' own records have further doubts. On 104 measured levels r²SCAN was 14% of the gap off on average, which passed our mark. It missed on 3d metals on a site and in Ge. On 105 measured levels HSE06 was 13% of the gap off on average, which passed our mark. It missed on 3d metals on a site, on interstitials and in Ge. On 98 measured levels DD-RSH-CAM was 16% of the gap off on average, which passed our mark. It missed on 3d metals on a site, on interstitials, in Ge, on single acceptors, on interstitial hydrogen and on 3d metals. The tests of the method as it's run here weren't blind: the calculation, and our rules for which values count, were refined after results on those cases had been seen, though nothing was fitted to them. In earlier blind tests against measurement, all three passed our mark on hydrogen and missed it on single donors, and r²SCAN passed it on 3d metals and missed it on single acceptors. A level in the gap is never negative, so the tally of signs says nothing here."], "members": [{"member": "Y2O3 (Ia-3)", "note": "It is (+1/−1) in each method.", "r²SCAN": 2.59, "HSE06": 2.6, "DD-RSH-CAM": 3.7}, {"member": "Y3Al5O12 (Ia-3d)", "note": "It is (+1/−1) in DD-RSH-CAM. It rests on a trapped carrier's orbital in r²SCAN.", "r²SCAN": 2.87, "HSE06": 2.68, "DD-RSH-CAM": 3.82}, {"member": "YOF (R-3m)", "note": "It is (+1/−1) in HSE06 and DD-RSH-CAM. It rests on a trapped carrier's orbital in r²SCAN.", "r²SCAN": 2.48, "HSE06": 2.34, "DD-RSH-CAM": 3.58}], "agreement": {"margin": 0.05, "all methods": {"on_each_member's_sign": {"agree": 3, "disagree": 0}, "on_each_pair's_order": {"agree": 3, "disagree": 0}}, "HSE06 against r²SCAN": {"on_each_member's_sign": {"agree": 3, "disagree": 0}, "on_each_pair's_order": {"agree": 3, "disagree": 0}, "mean_difference": -0.107, "mean_absolute_difference_as_percent_of_the_mean_size": 4.3, "mean_absolute_difference_in_changes_between_members_as_percent_of_their_mean_size": 51.3}, "DD-RSH-CAM against r²SCAN": {"on_each_member's_sign": {"agree": 3, "disagree": 0}, "on_each_pair's_order": {"agree": 3, "disagree": 0}, "mean_difference": 1.05, "mean_absolute_difference_as_percent_of_the_mean_size": 39.8, "mean_absolute_difference_in_changes_between_members_as_percent_of_their_mean_size": 41.0}}}]}